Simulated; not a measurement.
{"formula": "ZrFeRhAl", "space_group": "F-43m", "property": "orbital make-up of the electronic states", "method": {"name": "r²SCAN, with Löwdin's projections of the states", "program": "our DFT code", "known_error": "In our tests on 61 crystals, our DFT code and VASP agreed within 0.05 eV on a centre and 1 point on a share nine times in ten, but another choice of orbitals often changes a share by 10 to 60% of itself, and typically moves a centre by 0.1 eV, or by 0.3 for an early metal's d and 0.7 for a metal's p."}, "notes": ["Our DFT code projects the states on free atoms' orbitals, made orthogonal by Löwdin's method, and our own script averages over energy, so counts and shares are approximate.", "A shell's centre is the mean energy of the middle 80% of its filled states, over all its element's atoms, and its marks are the means around their 10% and 90% points. Its count includes its share of the bonds, so a formally empty shell has one too.", "Energies are from the valence-band top, and states are counted down to −12 eV, or −17 for Zr 4d and Al 3p. A shell may have gaps between its marks, so its centre is a mean and needn't be a level. Weight in a distant band can pull a mark far out, and the centre too.", "The shares of the highest filled and the lowest empty state are means over any states that are degenerate with them. Those within 0.3 eV can differ, since a flatter band nearby can outweigh that state.", "The rest of the states lies in shells that aren't named, such as most elements' outer s, or in no orbital, as between the atoms. Most metals' empty p shells aren't projected on, so their neighbours' counts and shares take in part of that weight.", "The remaining notes are on the crystal's structure and ground state.", "r²SCAN puts the magnetic metals Cr, Fe and Co too low in energy beside many of their compounds, so one that has been made can seem unstable, most of all where that element is among its competing phases.", "r²SCAN can choose the wrong magnetic order, or give one to a crystal that really has none."], "caution": "The crystal's structure or ground state is in some doubt; see the notes after the results.", "structure": {"cell": {"a": 6.178}, "sites": [["Zr", "4a", 0, 0, 0], ["Fe", "4c", 0.25, 0.25, 0.25], ["Rh", "4d", 0.75, 0.75, 0.75], ["Al", "4b", 0.5, 0.5, 0.5]], "relaxed_in": "r²SCAN", "starting_structure": "a calculated one from the Open Quantum Materials Database"}, "values": {"filled_shells": {"Zr 4d": {"electrons_per_atom": 3.1, "centre_eV": -2.8, "lower_mark_eV": -5.4, "upper_mark_eV": -0.8}, "Fe 3d": {"electrons_per_atom": 7.0, "centre_eV": -1.37, "lower_mark_eV": -3.2, "upper_mark_eV": -0.6}, "Rh 4d": {"electrons_per_atom": 8.3, "centre_eV": -3.27, "lower_mark_eV": -4.7, "upper_mark_eV": -1.6}, "Al 3p": {"electrons_per_atom": 2.3, "centre_eV": -3.17, "lower_mark_eV": -5.2, "upper_mark_eV": -0.8}}, "shares_within_0.3_eV_of_the_valence_band_top_percent": {"Fe 3d": 39, "Al 3p": 23, "Zr 4d": 17, "Rh 4d": 12, "the rest": 9}, "shares_within_0.3_eV_of_the_conduction_band_bottom_percent": {"Fe 3d": 41, "Rh 4d": 25, "Zr 4d": 16, "Al 3p": 11, "the rest": 7}, "shares_of_the_highest_filled_state_percent": {"Zr 4d": 41, "Fe 3d": 34, "Rh 4d": 14, "Al 3p": 1, "the rest": 11}, "shares_of_the_lowest_empty_state_percent": {"Rh 4d": 39, "Fe 3d": 30, "Al 3p": 13, "Zr 4d": 6, "the rest": 12}}, "ground_state": {"method": "r²SCAN", "program": "our DFT code", "energy_above_hull_meV_per_atom": 93, "magnetic_order": "antiferromagnetic"}, "notes_on_the_results": {"notes": ["The remaining notes are on the crystal's structure and ground state.", "Calculated moments can open a gap as narrow as this crystal's in one that is really a metal, as r²SCAN's do in TaSe₂, though a real gap may also be wider."]}, "run_times": {"this_property": ["Our DFT code, r²SCAN single point with density of states, 2 runs (8 atoms, 8×8×8 k-mesh, 15×15×15 k-mesh for the density of states, spin-polarised): 43 to 72 s each on 16 vCPUs (AMD EPYC)."]}}